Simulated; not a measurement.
{"formula": "Sc4Ag3Ga", "space_group": "R-3m", "property": "optical response and colour of a metal", "method": {"name": "r²SCAN", "program": "dft", "known_error": "In our tests on 21 metals, its reflectance near 633 nm missed the measured one by 4 percentage points in the median, but by 19 to 28 in copper, TiN and AuAl₂, and in an earlier test by 38 in VN."}, "notes": ["The spectrum is that of independent particles, without local fields or spin–orbit coupling. The free electrons' damping isn't calculated, but taken as 0.1 eV. The transitions between bands are smeared by 0.1 eV, and their lifetimes, which would smooth peaks and dips, are left out.", "A reflectance is a flat surface's at normal incidence, and the colour is that of its mirror reflection in daylight. They and ε are means over polarisations. The film is free-standing and has that mean ε, and the sunlight is AM1.5G. The sphere is far smaller than the wavelength, and a value for a range is a mean over photon energy.", "r²SCAN puts the filled d bands of Ag too high, so any transitions from them begin too low, in a true metal by some tenths of an eV.", "The lowest plasmon is taken as the first energy at which ε₁ rises through zero with an ε₂ under 2, or under 5 if that zero is sharp. The strongest peak of energy loss can lie far higher. Over 8 eV ε₁ often grazes zero, so the plasmon can be many eV wide, and another zero could have counted. Its energy hasn't been tested against measurement."], "structure": {"cell": {"a": 4.805, "c": 23.604}, "sites": [["Sc", "6c", 0, 0, 0.1266], ["Sc", "6c", 0, 0, 0.3764], ["Ag", "3a", 0, 0, 0], ["Ag", "6c", 0, 0, 0.2515], ["Ga", "3b", 0, 0, 0.5]], "relaxed_in": "r²SCAN", "starting_structure": "a guess, made by putting other elements into a known structure and scaling its cell"}, "values": {"unscreened_plasma_energy_of_free_electrons_eV": 4.53, "least_unscreened_plasma_energy_over_polarisations_eV": 4.4, "polarisation_of_plasmon_and_onset": "none, as they are those of the mean ε", "lowest_plasmon_eV": 11.88, "interband_onset_eV": null, "reflectance_percent": {"450 nm": 43, "550 nm": 41, "633 nm": 44, "650 nm": 44}, "permittivity_at_633_nm": {"ε1": 0.45, "ε2": 11}, "interband_ε2": {"0.5 eV": 26, "0.75 eV": 11, "1 eV": 11, "1.25 eV": 11, "1.5 eV": 11, "2 eV": 11, "3 eV": 8.1, "5 eV": 7.3}, "colour_CIELAB": {"L*": 71, "a*": 2, "b*": -2, "C*": 2}, "sunlight_absorbed_by_an_opaque_piece_percent": 47, "daylight_through_a_10_nm_film_percent": 38, "width_of_hyperbolic_range_eV": 0.0, "absorption_of_a_small_sphere_in_water_um2_per_um3": {"400 to 700 nm": 22, "700 to 1350 nm": 11}, "mean_interband_ε2_from_800_to_2500_nm": 12}, "ground_state": {"method": "r²SCAN", "program": "dft", "energy_above_hull_meV_per_atom": 12, "magnetic_order": "none"}, "notes_on_the_results": {"notes": ["The free electrons' plasma energy is 4.53 eV (4.6 across c and 4.4 along c). The mean ε₁ first rises through zero at 1.67 eV, but with an ε₂ of 12 that is too damped to count as a plasmon. The lowest zero that is sharp, or has little loss, is the plasmon at 11.88 eV.", "Up to 8 eV, the mean ε₂ of the transitions between bands has a local peak of 9.9 at 5.5 eV. It is already over 1 at 0.3 eV, the lowest energy that is looked at, so no onset is given. A clear window, in which it stays under 1 just above the plasmon, is looked for only where the plasmon lies under 5 eV.", "At 633 nm, depending on the polarisation, it reflects 44% across c and 42% along c, a contrast of 2 points.", "The absorption of a small sphere of it in water has no strong, clear peak between 0.5 and 5 eV, but rises to 54 μm² per μm³ by 5 eV. The sphere's plasmon needs ε₁ near −3.5 and a small ε₂.", "From 5.46 eV to 5.70 eV, ε₁ is negative for one polarisation and positive for another, and that is the widest of several such stretches. But to count as hyperbolic it has to be larger in size than ε₂ in both, and no such range is 0.05 eV wide. Within that stretch it comes nearest at 5.49 eV, where ε is 0.90 + 9.0i across c and −1.1 + 11i along c."]}, "run_times": {"this_property": ["r²SCAN single point with independent-particle optics (8 atoms, 500 k-points, 124 bands, k·p interpolation between the k-points): 1.8 min on 4 vCPUs (Intel Xeon)."]}}